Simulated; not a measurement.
{"formula": "MnN2S2", "space_group": "P-1", "property": "electric field gradients and quadrupole couplings", "method": {"name": "r²SCAN+rVV10", "program": "dft", "known_error": "In our tests on 74 crystals, none a known magnet or with a U, 83 quadrupole couplings lay typically 10% from the measured ones, but small ones can be far off, and in four salts with nearly degenerate d orbitals Fe's Mössbauer splittings were mostly 1.6 to 3 times too large."}, "notes": ["The gradients are for atoms at rest. Vzz is the tensor's principal value of largest size. A coupling is the size of eQVzz/h, for the isotope's tabulated quadrupole moment Q (Stone, IAEA, INDC(NDS)-0833, 2021). A site's number counts its element's sites in the structure's order.", "The gradients are those of the magnetic state, whose order, uneven filling of the orbitals or slight distortion can give a site a gradient or an asymmetry that the structure's symmetry forbids. Where it makes a site's atoms differ, the largest is given. An NQR line leaves out the hyperfine field of that order, which would split it.", "The remaining notes are on the crystal's structure and ground state.", "The crystal's structure is within 0.1 Å of space group C2/m.", "Without a U, the gap in r²SCAN+rVV10 of a compound with moments on an open d shell can be several times too narrow.", "r²SCAN+rVV10 can choose the wrong magnetic order, or give one to a crystal that really has none."], "caution": "Some of these results are doubtful; see the notes after them.", "structure": {"cell": {"a": 3.358, "b": 5.767, "c": 9.61, "alpha": 88.12, "beta": 85.89, "gamma": 89.88}, "sites": [["Mn", "2i", 0.25, 0.246, 0.0006], ["N", "2i", 0.1961, 0.2359, 0.4501], ["N", "2i", 0.3038, 0.2654, 0.5528], ["S", "2i", 0.2226, 0.5771, 0.135], ["S", "2i", 0.2782, 0.9231, 0.8601]], "relaxed_in": "r²SCAN+rVV10", "starting_structure": "a calculated one from the Alexandria database"}, "values": {"sites": {"Mn": {"Vzz_1e21_V_per_m2": 0.47, "asymmetry": 0.98, "isotope": "55Mn", "quadrupole_coupling_size_MHz": 3.78, "highest_NQR_line_MHz": 1.0}, "N1": {"Vzz_1e21_V_per_m2": -11.5, "asymmetry": 0.0, "isotope": "14N", "quadrupole_coupling_size_MHz": 5.68, "highest_NQR_line_MHz": 4.27}, "N2": {"Vzz_1e21_V_per_m2": -11.5, "asymmetry": 0.0, "isotope": "14N", "quadrupole_coupling_size_MHz": 5.68, "highest_NQR_line_MHz": 4.27}, "S1": {"Vzz_1e21_V_per_m2": -3.03, "asymmetry": 0.05, "isotope": "33S", "quadrupole_coupling_size_MHz": 5.09, "highest_NQR_line_MHz": 2.54}, "S2": {"Vzz_1e21_V_per_m2": -2.97, "asymmetry": 0.02, "isotope": "33S", "quadrupole_coupling_size_MHz": 4.98, "highest_NQR_line_MHz": 2.49}}}, "ground_state": {"method": "r²SCAN+rVV10", "program": "dft", "energy_above_hull_meV_per_atom": 17, "magnetic_order": "antiferromagnetic"}, "notes_on_the_results": {"notes": ["By Löwdin's projections, Mn's d orbitals hold 5.41 electrons, and dxy + dx²−y² − (dxz + dyz)/2 − dz² is +0.01, with z along the axis of Vzz. These counts move charge from anions to cations, so they compare only between sites with like neighbours, and to about 0.03 electron. A positive imbalance makes Vzz more positive, but uneven p orbitals, which aren't counted, often outweigh it.", "Where the asymmetry is near 1, Vzz's sign and axis say little.", "The remaining notes are on the crystal's structure and ground state.", "The crystal's relaxation began in space group C2/m with 5 atoms in the primitive cell, and didn't keep that symmetry.", "A non-collinear magnetic order, of which none was calculated, is likely to be lower."]}, "run_times": {"this_property": ["r²SCAN+rVV10 single point with electric field gradients (20 atoms, 144 k-points, spin-polarised): 38 s on 16 vCPUs (AMD EPYC).", "r²SCAN+rVV10 single point (20 atoms, 144 k-points, spin-polarised): 49 s on 16 vCPUs (AMD EPYC).", "Together these used 23 vCPU-minutes."]}}